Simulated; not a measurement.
{"formula": "RbHoSnTe3", "space_group": "P2_1/m", "property": "refractive index and optical absorption", "method": {"name": "r²SCAN+rVV10 by independent particles, moved to HSE06's gap, without excitons, local fields, phonons or spin–orbit coupling", "program": "our DFT code", "known_error": "We have no test with 4f electrons held in the core, and in our tests on 54 other crystals with direct gaps over 1.2 eV, it missed the refractive index measured below the gap by 3% on average."}, "notes": ["If p, d or f levels of Te form a band edge, spin–orbit coupling mixes them, which can brighten a weak or forbidden transition, though not one that parity forbids, and can shrink the spread between polarisations. The 4f electrons of Ho are held in the core, so every transition from or to them is missing, and the real crystal can absorb light below these onsets.", "The onsets share the error of HSE06's gap. In our tests on six semiconductors with 4f electrons in the core, HSE06's gap was narrower than the measured one, mostly an edge of absorption, by 0.35 eV on average and by up to 0.6.", "The remaining notes are on the crystal's structure and ground state.", "Ho is calculated as trivalent, with its 4f electrons held in the core, so their moment and levels are left out. Its PAW file is pslibrary's, regenerated with an added f projector that was set by agreement with VASP.", "Without spin–orbit coupling, a narrow gap in r²SCAN+rVV10 of a compound of Sb, Te, Hg or Tl can be too wide as well as too narrow.", "The ground state's values with spin–orbit coupling are our DFT code's without it, plus the changes that VASP finds in r²SCAN, since our DFT code can't add it with our PAW files that hold 4f electrons in the core."], "caution": "Some of these results are doubtful; see the notes after them.", "values": {"refractive_index_at_long_wavelengths": 2.88, "electronic_permittivity": 8.37, "refractive_index_at_589_nm": 3.21, "refractive_index_at_589_nm_by_polarisation": {"along b": 3.48, "at 16° from c": 2.94, "at 35° from a": 3.2}, "birefringence_at_long_wavelengths": 0.587, "birefringence_at_589_nm": 0.541, "abbe_number": null, "onset_of_direct_absorption_at_1_per_μm_eV": 1.45, "onset_above_band_gap_eV": 0.12, "onset_of_direct_absorption_at_10_per_μm_eV": 1.81, "direct_absorption_at_589_nm_per_μm": 19, "efficiency_of_an_ideal_solar_cell_0.5_μm_thick_by_direct_absorption_percent": 29.4}, "structure": {"cell": {"a": 9.381, "b": 4.386, "c": 11.666, "beta": 109.28}, "sites": [["Rb", "2e", 0.2208, 0.25, 0.2694], ["Ho", "2e", 0.632, 0.25, 0.1566], ["Sn", "2e", 0.129, 0.25, 0.5534], ["Te", "2e", 0.1212, 0.25, 0.7943], ["Te", "2e", 0.6051, 0.25, 0.8912], ["Te", "2e", 0.6511, 0.25, 0.4282]], "relaxed_in": "r²SCAN+rVV10", "starting_structure": "a calculated one from the Alexandria database"}, "ground_state": {"method": "r²SCAN+rVV10", "program": "our DFT code", "energy_above_hull_meV_per_atom": 22, "magnetic_order_without_4f_moments": "none"}, "notes_on_the_results": {"notes": ["Every transition is moved up by 0.23 eV, which makes the least direct gap 1.38 eV, as in HSE06. The band gap in HSE06 is 1.33 eV, and without phonons nothing is absorbed between the two.", "The transition across r²SCAN+rVV10's least direct gap, at Γ, is weak: its Kane energy 2|p|²/m is 0.45 eV, as a mean over polarisations. The first transition at that point whose mean Kane energy is 1 eV or more lies 0.60 eV higher.", "Some polarisation reaches 1 per μm at 1.38 eV, and at 2.26 eV all of them do, a spread of 0.88 eV. The first polarisation lies perpendicular to the bc plane and the last along c, 90° apart.", "Up to 8 eV, the mean ε₂, smoothed by 0.1 eV, has peaks of 5.9 at 2.0 eV, 11 at 3.4 eV and 8.6 at 5.3 eV.", "Light of 589 nm lies above the direct gap, so the index there is the real part of a complex one, which we haven't tested and which can change fast with the wavelength. The mean index doesn't rise from 656 nm to 486, where it is 3.43 and 3.34, so it has no Abbe number.", "The mean indices, the absorption, its onsets and the efficiency are from n and k averaged over the three principal polarisations, whose permittivities are the eigenvalues of the complex tensor. The electronic permittivity is the mean of those eigenvalues in the static limit, and so needn't be the mean index squared. At 589 nm the three polarisations have indices of 2.95, 3.19 and 3.48, and coefficients 4πk/λ of 0.61, 5.1 and 52 per μm. The onsets that are given for single polarisations are for linear ones, which needn't be these. Where the polarisations differ much, a real film or powder can be far from their mean, depending on its grains' size and orientation.", "Sunlight (AM1.5G) offers 35.2 mA/cm² above the band gap of 1.33 eV, of which a film 500 nm thick on a mirror, with no reflection at its front, absorbs 31.0. With only the radiative loss of a perfect absorber with that gap, a film's efficiency would be 29.4%.", "Spin–orbit coupling, which is left out, narrows the least direct gap by an estimated 0.13 eV, and may move the onsets by as much."]}, "run_times": {"this_property": ["Our DFT code, HSE06 single point with band energies (12 atoms, 48 k-points, bands at 4 k-points): 4.9 min on 32 vCPUs (AMD EPYC).", "Our DFT code, r²SCAN+rVV10 single point with independent-particle optics (12 atoms, 48 k-points, 169 bands, k·p interpolation between the k-points): 49 s on 4 vCPUs (AMD EPYC).", "Our DFT code, r²SCAN+rVV10 single point with independent-particle optics (12 atoms, 48 k-points, 1 k-point for the optics, 31 empty bands): 25 s on 4 vCPUs (AMD EPYC).", "Together these used 2.7 vCPU-hours."]}}